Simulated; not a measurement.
{"series": "Knocking Al, kicked with any ligands of its own, off bare Al(111), along the normal, after a modification (added F)", "what_changes": "the coverage, and with it the site", "about": "These values are gathered from the members' own records, and the series may have further members that aren't given here. A pair of members is compared in the methods that have both. The methods disagree on it if two put it in opposite orders, each by more than any stated margin, and it's otherwise too close to tell if one is within that margin. Signs are counted likewise. A percentage is null where the mean size is within the margin. Agreement between methods doesn't show that they're right.", "quantities": [{"quantity": "the least kick that takes it off, in eV", "methods_and_checks": ["Molecular dynamics in r²SCAN in VASP, on few k-points, with each threshold found to within 3%. Where surfaces are compared, each has one site, chosen for its few bonds to the host, and beside a foreign atom if any is. It needn't be the easiest site. A group's atoms all get the same velocity, and the threshold for a recoil of just one of them could be quite different. A sample was searched again in other functionals. Three thresholds in r²SCAN were checked against electron-beam damage. A threshold's largest part is the energy to free an atom, which was checked by 24 elements' cohesive energies, without zero-point or spin–orbit terms. In r²SCAN those are a mean of 0.36 eV (6%) off, and the differences between elements 0.51 eV (25%), of which 94% have the right sign. The three thresholds meet the marks that were set beforehand, but those differences miss theirs, of 20%, so a comparison between elemental solids is rough."], "members": [{"member": "none: Al from atom 59, with 9 bonds to Al", "r²SCAN": 4.41}, {"member": "1 in the cell, or 1.2 per nm²: AlF from atom 56, with 6 bonds to Al", "r²SCAN": 2.56}, {"member": "3 in the cell, or 3.6 per nm²: AlF from atom 51, with 5 bonds to Al and F", "r²SCAN": 5.5}, {"member": "4 in the cell, or 4.8 per nm²: AlF from atom 48, with 3 bonds to F", "r²SCAN": 9.44}, {"member": "6 in the cell, or 7.3 per nm²: AlF from atom 53, with 3 bonds to F", "r²SCAN": 9.19}, {"member": "9 in the cell, or 10.9 per nm²: AlF from atom 57, with 4 bonds to F", "note": "AlF₂ leaves.", "r²SCAN": 8.12}, {"member": "12 in the cell, or 14.5 per nm²: AlF from atom 57, with 5 bonds to Al and F", "note": "AlF₂ leaves. Its own record lists doubts.", "r²SCAN": 8.1}, {"member": "18 in the cell, or 21.8 per nm²: Al from atom 59, with 9 bonds to Al and F", "note": "It probably has to squeeze past another atom. Its own record lists doubts.", "r²SCAN": 14.0}, {"member": "24 in the cell, or 29.0 per nm²: Al from atom 72, with 9 bonds to Al and F", "note": "It probably has to squeeze past another atom.", "r²SCAN": 22.1}]}, {"quantity": "the frozen removal energy, in eV", "methods_and_checks": ["In VASP, on few k-points. The energy to take the kicked atoms far away with every atom frozen, theirs and the slab's, as single points on the r²SCAN structure. The slab and the free atoms are each neutral, and each the lowest that a few starting spins led to. The other methods start from r²SCAN's electronic states, and only rVV10 has long-range dispersion. Nothing relaxes, so it's more than a desorption energy. It can't be measured."], "members": [{"member": "none: Al from atom 59, with 9 bonds to Al", "r²SCAN": 4.2, "r²SCAN+rVV10": 4.36, "PBEsol": 4.41, "RPBE": 3.64}, {"member": "1 in the cell, or 1.2 per nm²: AlF from atom 56, with 6 bonds to Al", "r²SCAN": 2.3, "r²SCAN+rVV10": 2.48, "PBEsol": 2.39, "RPBE": 1.75}, {"member": "3 in the cell, or 3.6 per nm²: AlF from atom 51, with 5 bonds to Al and F", "r²SCAN": 3.82, "r²SCAN+rVV10": 3.97, "PBEsol": 3.6, "RPBE": 2.83}, {"member": "4 in the cell, or 4.8 per nm²: AlF from atom 48, with 3 bonds to F", "r²SCAN": 6.84, "r²SCAN+rVV10": 6.99, "PBEsol": 6.38, "RPBE": 5.45}, {"member": "6 in the cell, or 7.3 per nm²: AlF from atom 53, with 3 bonds to F", "r²SCAN": 6.84, "r²SCAN+rVV10": 6.99, "PBEsol": 6.36, "RPBE": 5.43}, {"member": "9 in the cell, or 10.9 per nm²: AlF from atom 57, with 4 bonds to F", "r²SCAN": 7.79, "r²SCAN+rVV10": 7.95, "PBEsol": 7.23, "RPBE": 6.19}, {"member": "12 in the cell, or 14.5 per nm²: AlF from atom 57, with 5 bonds to Al and F", "note": "Its own record lists doubts.", "r²SCAN": 8.13, "r²SCAN+rVV10": 8.31, "PBEsol": 7.57, "RPBE": 6.52}, {"member": "18 in the cell, or 21.8 per nm²: Al from atom 59, with 9 bonds to Al and F", "note": "Its own record lists doubts.", "r²SCAN": 15.22, "r²SCAN+rVV10": 15.4, "PBEsol": 14.53, "RPBE": 12.96}, {"member": "24 in the cell, or 29.0 per nm²: Al from atom 72, with 9 bonds to Al and F", "r²SCAN": 17.63, "r²SCAN+rVV10": 17.8, "PBEsol": 16.88, "RPBE": 15.24}], "agreement": {"margin": 0.1, "all methods": {"on_each_member's_sign": {"agree": 9, "disagree": 0}, "on_each_pair's_order": {"agree": 35, "disagree": 0, "too_close_to_tell": 1}}, "r²SCAN+rVV10 against r²SCAN": {"on_each_member's_sign": {"agree": 9, "disagree": 0}, "on_each_pair's_order": {"agree": 35, "disagree": 0, "too_close_to_tell": 1}, "mean_difference": 0.164, "mean_absolute_difference_as_percent_of_the_mean_size": 2.0, "mean_absolute_difference_in_changes_between_members_as_percent_of_their_mean_size": 0.3}, "PBEsol against r²SCAN": {"on_each_member's_sign": {"agree": 9, "disagree": 0}, "on_each_pair's_order": {"agree": 35, "disagree": 0, "too_close_to_tell": 1}, "mean_difference": -0.38, "mean_absolute_difference_as_percent_of_the_mean_size": 5.5, "mean_absolute_difference_in_changes_between_members_as_percent_of_their_mean_size": 6.7}, "RPBE against r²SCAN": {"on_each_member's_sign": {"agree": 9, "disagree": 0}, "on_each_pair's_order": {"agree": 35, "disagree": 0, "too_close_to_tell": 1}, "mean_difference": -1.42, "mean_absolute_difference_as_percent_of_the_mean_size": 17.5, "mean_absolute_difference_in_changes_between_members_as_percent_of_their_mean_size": 13.3}}}]}